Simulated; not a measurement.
{"formula": "SrGaAlS4", "space_group": "P4/nbm", "property": "point defect", "of": {"defect": "Mg on Al's site"}, "method": {"name": "r²SCAN supercell at one k-point, searched from several starting structures in PBEsol, corrected for its size, and set against HSE06's band edges", "program": "VASP 6.6.1, with our DFT code for the band edges and the permittivity, and pydefect 0.10.1 for the correction", "known_error": "Twenty-four acceptors' levels were 0.26 eV from measured ones on average, and mostly too deep, and localised holes were up to 0.8 eV too deep; formation energies were 0.5 eV off for Schottky and Frenkel pairs, nearly all in halides, and a like calculation of neutral oxygen vacancies was 0.8 eV off."}, "notes": ["Charges from +1 to −1 were calculated, in a supercell of 56 atoms whose images lie 11.9 Å apart. There, at one mean-value k-point, away from Γ, VASP relaxed eleven defect structures with PBEsol, and then, with r²SCAN, the best at each charge that the defect held. A relaxation stops, often at its first step in the second functional, once it is predicted to gain under 4 meV more in the first or 8 meV in the second, and that gain is counted. One that runs out of steps may have up to 50 meV left. The size correction (after Kumagai and Oba) uses a static permittivity of 7.9 to 9.5 by axis.", "The remaining notes are on the crystal's structure and ground state.", "The gap in r²SCAN is typically 20 to 30% too narrow, by our tests."], "caution": "Some of these results are doubtful; see the notes after them.", "values": {"host_band_gap_eV": 3.74, "stable_charges": [0, -1], "further_charges_may_be_stable": true, "transition_levels": [{"charges": "0/-1", "above_valence_band_eV": 0.95, "below_conduction_band_eV": 2.79, "kind": "hole localised at the defect"}], "formation_energy_with_fermi_level_at_valence_band_top_eV": {"+1": 2.3, "0": 1.68, "-1": 2.64}, "formation_energy_with_fermi_level_in_mid_gap_eV": 0.76, "growth_for_these_energies": {"favours_the_defect": "most", "chemical_potentials_from_elements_at_0_K_eV": {"Mg": -3.35, "Al": -3.49}, "in_equilibrium_with": ["the phases into which the crystal would decompose, in its place", "elemental S", "solid SrAl₂S₄ from the Materials Project", "solid MgS from the Materials Project", "solid SrS from the Materials Project"]}, "unpaired_electrons": {"0": 1, "-1": 0}, "capture_of_a_carrier": {"charge_before": 0, "captures": "electron", "zero_phonon_line_eV": 2.79, "relaxation_energy_eV": 0.69, "mean_phonon_energy_meV": 30, "huang_rhys_factor": 23.1, "classical_barrier_to_nonradiative_capture_eV": 1.59, "emission_peak_if_radiative_eV": 2.1, "emission_width_at_300_K_eV": 0.47}}, "structure": {"origin_choice": 2, "cell": {"a": 7.487, "c": 5.948}, "sites": [["Sr", "2a", 0.25, 0.25, 0], ["Ga", "2d", 0.75, 0.25, 0.5], ["Al", "2c", 0.75, 0.25, 0], ["S", "8m", 0.0873, 0.9127, 0.2445]], "relaxed_in": "r²SCAN", "starting_structure": "a calculated one, made by putting other elements into a structure from the Materials Project or the Crystallography Open Database and relaxing it with the learned potential PET-OMat"}, "ground_state": {"method": "r²SCAN", "program": "our DFT code", "energy_above_hull_meV_per_atom": 21, "magnetic_order": "none"}, "notes_on_the_results": {"notes": ["Aligned by the mean electrostatic potential, HSE06's valence-band top lies 0.42 eV below r²SCAN's, and its conduction-band bottom 0.22 eV above r²SCAN's, whose gap is 3.11 eV with the supercell's settings. Unless it is said below, a deep level stays put while those edges move, so its depth changes by that edge's shift.", "At the level (0/−1) the hole is localised on a pair of S that were 3.63 Å apart. Its energy is taken from the orbital that it empties, in the distorted cell with that orbital filled, since r²SCAN would spread it out, and moves with the valence-band top from r²SCAN to HSE06. It isn't known whether the defect can turn positive, since no starting structure put a second hole into the first one's distortion.", "At a charge of −1, it has 4 S at 2.40 Å, where Al had 4 S at 2.25 Å. At a charge of 0 the defect has the localised hole. It is shared by two S, which close from 3.63 to 3.35 Å and hold 42% and 40% of its orbital.", "At a charge of +1 it or the atoms near it can rearrange, but the best such structure that was found misses being stable by 0.62 eV where it comes nearest: it has 4 S at 2.27 to 2.34 Å and 1 Ga at 2.59 Å, where Al had 4 S at 2.25 Å, and lies 0.4 Å off the site, and two S have formed a bond of 2.30 Å.", "These energies put the crystal 21 meV per atom above its competing phases of other formulas, which is within the functional's error, so it is taken as level with them, which narrows the chemical potentials' range or fixes them.", "At a charge of 0 the defect can capture an electron from the conduction-band bottom, which frees 2.79 eV. The atoms then move, by 3.3 amu^½ Å in mass-weighted distance, and give 0.69 eV to phonons, so the emission peaks at 2.10 eV. Of that relaxation, 0.20 eV is the correction for the cell's size, mostly for the ions' polarisation beyond it. The motion and its forces are only those within the cell. By the forces that set off that motion, the phonons' mean energy is 30 meV, and so the Huang–Rhys factor is 23. That makes the band 0.34 eV wide at half its height in the cold, and 0.47 eV at 300 K. The two states' parabolas cross 1.6 eV up, which is the classical barrier to capture without light. Any error in HSE06's gap passes into these energies. Stiff modes rule the phonons' mean energy, so the Huang–Rhys factor is a lower bound. In our tests in GaN, this method's emission peaks were 0.15 to 0.9 eV too low.", "With the Fermi level less than 1.11 eV below the conduction-band bottom its energy is below zero, so it would form until it had pushed the Fermi level back.", "Only the nearest neighbours are listed, so longer bonds may be left out. HSE06 often makes so wide a gap too narrow, by a few tenths of an eV or, in the widest, by over 2 eV, so levels may lie further from one edge or both than is given, and one just inside the true gap may be missed. The edges' error also passes into the formation energies of charged states, and of those with a shallow or localised carrier."]}, "run_times": {"this_property": ["Our DFT code, r²SCAN single point (14 atoms, 36 k-points): 10 s on 4 vCPUs (AMD EPYC).", "Our DFT code, HSE06 single point with band energies (14 atoms, 16 k-points, bands at 2 k-points): 41 s on 16 vCPUs (AMD EPYC).", "Our DFT code, r²SCAN single point with band energies (14 atoms, 54 k-points, bands at 4 k-points): 9 s on 4 vCPUs (AMD EPYC).", "Our DFT code, r²SCAN DFPT Γ-point phonons, permittivity and Born charges with their ground state (14 atoms, 36 k-points, further k-points of its own for the field's response): 23 s on 16 vCPUs (AMD EPYC).", "pydefect, finite-size charge corrections, 17 runs: 2 to 3 s each on 4 vCPUs (Intel Xeon), summing to 35 s.", "Its runs, timed or not, include those on the perfect crystal, and any on an element, but not those behind its hull of competing phases."]}}